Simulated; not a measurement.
{"material": "amorphous SiO₂/largely crystalline HfO₂ with an oxide layer of 75% Dy and 25% Zr", "family": "dipole layers between amorphous silica and largely crystalline hafnia", "design": {"dopant": "Dy", "codopant": "Zr", "share": 25}, "added_cations_1e14_per_cm2": {"Dy": 5.44, "Zr": 1.81}, "method": "Learned potentials made this structure. NEP89 quenched the two films, and PET-MAD relaxed them, and then, with every mass set to 25 u, melted the middle of the stack at 5000 K, held it at 3200 K for 4.5 ps, cooled it to 1400 K in 9 ps and then to 100 K, and relaxed it. r²SCAN in our DFT code at 500 eV (PAW, Γ point, dipole correction) then relaxed it for up to 12 steps, towards 0.12 eV/Å. Atoms tagged 0 stayed where the potentials put them, and those tagged 2 moved as one body. The undoped stacks' and crystalline oxides' values were calculated beforehand in our DFT code, with the same PAW files. A threshold shift is the vacuum step of a blank, which is the same stack with a layer of HfO₂, less this stack's. The learned potential is poor for open 4f shells, so it melted Y in place of Dy, and only the DFT relaxation tells the two apart. There Dy is trivalent, with its 4f electrons held in the core, so their levels are left out of the gap.", "check_against_measurements": "This method missed its check: for six elements, differences between mean shifts were 0.32 V off, where 0.25 was allowed and predicting no change gives 0.44. That supports a large change's direction, and not its size. The other quantities are unchecked. Measured with Dy alone, in other stacks: about −0.25 V from a 1 nm cap, of which an unknown share reached the interface (Van Elshocht et al., Journal of Vacuum Science and Technology B 27, 209, 2009). No measured shift was compared for Zr.", "limits": "There is no silicon channel, gate metal or fixed charge, and the layer was put at the interface by hand. The potentials have no explicit long-range electrostatics. PET-MAD's energies favour large dipoles more than r²SCAN's do, so it probably exaggerates differences between layers. The slab's free faces can set its gap. The melt's height is fixed by an assumed volume for each oxide, which the added thickness mostly repeats.", "note": "This is one small glass. Its step scatters from glass to glass by 0.6 to 1.2 V, depending on the layer, so only the mean of many is a prediction. A state's shares are as our DFT code divides it among the atoms, and another division would give other shares.", "caution": "Some of these results are doubtful; see the notes after them.", "zero_of_the_shifts": "The blank only adds HfO₂ to HfO₂, which should shift nothing, yet its vacuum step lies 0.26 ± 0.05 V from that of the stack with no layer, for an unknown cause. So the zero of these shifts is unsure by about that much, and those from the blank were mostly more negative than the measured ones.", "threshold_shift_of_all_cells_V": {"mean": -0.361, "standard_error": 0.074, "cells": 127, "mean_from_the_stack_with_no_layer": -0.1}, "r2SCAN": {"vacuum_step_hafnia_less_silica_eV": -2.568, "slab_gap_eV": 3.22, "highest_filled_state_shares": {"O": 0.95, "Si": 0.03, "Hf": 0.0, "Dy": 0.02, "Zr": 0.0}, "lowest_empty_state_shares": {"O": 0.47, "Si": 0.0, "Hf": 0.5, "Dy": 0.0, "Zr": 0.02}, "threshold_shift_V": 1.279, "largest_force_left_eV_per_angstrom": 0.085, "dopants": {"Dy": {"effective_coordination_number": 5.18, "oxygen_bond_angstrom": 2.262, "share_of_its_oxygens_on_Si": 0.77, "share_of_its_oxygens_on_Hf": 0.27}, "Zr": {"effective_coordination_number": 4.75, "oxygen_bond_angstrom": 2.044, "share_of_its_oxygens_on_Si": 0.64, "share_of_its_oxygens_on_Hf": 0.45}}, "Si_O_Si_bridges": 36, "oxygens_on_one_Si": 24, "O_O_bonds": 0}, "structure_from_the_learned_potentials": {"cell_angstrom": [10.5, 10.5, 29.0], "elements": "O O O Si O Si Si Si Si O O O Si O O Si O O Si O Si O O Si O Si O Si O Si O O O O O Si O O Si O Si O O O O O O Si O O O O O O O Si O Si Si Si Si O Si O O O O O Si O O O O Hf O Hf Hf O O O O O O O O O Hf Hf O O O Hf O Hf O O O O Hf O Hf O O O Hf O Hf Hf O O O O Hf Hf Hf O Hf Hf O Hf O O O Hf Hf Hf O O O Hf O Hf O O O O O O O O Hf O O O O O Dy Zr Dy O O O O Dy Dy O Dy Dy O O O O O O Zr", "tags": "101001111001011111000011000010001111110101010010000100011110101101010100221221221222211121211122222122112111212212211112111122121221112121111222111111111111111111111", "positions_angstrom": [[3.311, 3.719, 10.462], [8.64, 5.703, 7.492], [1.998, 9.741, 9.095], [5.654, 4.928, 6.683], [6.681, 10.021, 8.792], [6.096, 1.035, 9.09], [0.14, 2.795, 11.749], [2.216, 6.982, 12.044], [2.078, 3.376, 9.524], [6.353, 4.644, 8.129], [8.553, 8.902, 7.374], [9.418, 1.673, 11.343], [1.719, 0.686, 8.473], [8.142, 9.65, 11.828], [6.734, 7.378, 12.233], [9.369, 0.008, 11.149], [4.735, 0.75, 9.913], [0.178, 9.977, 11.882], [2.967, 1.622, 5.904], [2.766, 3.223, 5.593], [8.082, 9.222, 8.872], [2.188, 3.916, 7.962], [7.963, 7.913, 9.852], [8.901, 6.65, 17.076], [8.873, 7.211, 5.345], [7.969, 4.474, 8.339], [9.904, 9.843, 5.333], [2.728, 4.519, 6.547], [9.316, 7.152, 11.937], [0.227, 0.651, 5.874], [0.451, 7.987, 6.715], [4.494, 1.259, 5.411], [6.111, 4.786, 12.429], [9.232, 10.176, 9.567], [8.41, 4.596, 9.882], [2.781, 8.354, 9.331], [1.622, 1.796, 9.599], [3.594, 0.088, 14.143], [8.563, 2.838, 5.951], [1.267, 2.048, 12.616], [8.208, 5.837, 5.922], [6.958, 2.025, 10.007], [2.876, 1.287, 7.498], [3.697, 1.602, 16.353], [8.455, 3.114, 7.565], [5.592, 3.574, 5.817], [2.154, 8.159, 13.185], [9.53, 8.482, 6.161], [0.432, 0.506, 7.49], [6.58, 5.996, 5.874], [1.726, 0.815, 5.212], [1.994, 7.486, 10.496], [4.114, 5.325, 6.808], [0.811, 6.047, 8.501], [7.326, 1.817, 5.536], [6.608, 6.126, 13.291], [5.357, 10.037, 12.265], [5.113, 0.466, 13.607], [4.377, 10.07, 10.944], [1.43, 6.865, 7.249], [7.241, 0.343, 16.037], [1.761, 5.754, 6.098], [8.031, 8.023, 11.527], [0.674, 3.763, 10.448], [8.563, 4.352, 5.266], [3.555, 6.139, 12.448], [5.712, 1.647, 7.65], [4.216, 8.689, 10.05], [5.797, 2.002, 6.079], [5.268, 2.031, 13.25], [2.737, 7.598, 7.879], [9.898, 2.016, 5.57], [8.127, 3.115, 21.974], [9.6, 10.114, 23.359], [1.629, 9.176, 17.272], [9.602, 3.114, 23.359], [1.763, 8.364, 22.256], [9.576, 8.067, 19.782], [0.396, 4.862, 23.727], [2.876, 6.614, 21.971], [6.062, 3.563, 17.591], [5.597, 6.616, 21.777], [8.455, 1.366, 23.788], [3.204, 4.864, 23.785], [8.125, 6.618, 21.975], [3.085, 4.131, 17.373], [2.872, 3.233, 19.248], [3.073, 8.128, 18.356], [0.396, 8.365, 23.73], [8.584, 3.091, 18.819], [5.596, 10.115, 21.778], [5.315, 10.125, 19.609], [9.863, 4.24, 15.953], [10.449, 2.985, 19.719], [0.35, 3.114, 21.771], [5.644, 1.364, 23.734], [2.878, 3.115, 21.971], [8.456, 8.367, 23.788], [4.35, 3.113, 23.361], [6.722, 10.176, 17.505], [7.014, 1.366, 22.263], [3.203, 1.365, 23.784], [3.891, 8.391, 16.012], [1.56, 1.798, 20.086], [7.015, 4.866, 22.261], [6.037, 10.481, 14.93], [5.289, 6.315, 19.747], [8.448, 9.396, 19.022], [0.347, 10.113, 21.772], [4.184, 4.684, 19.829], [0.348, 6.615, 21.772], [8.457, 4.867, 23.787], [0.509, 6.739, 19.684], [7.012, 8.366, 22.264], [1.765, 4.863, 22.256], [9.879, 7.341, 15.944], [10.301, 9.431, 16.28], [4.488, 3.338, 16.26], [1.847, 6.481, 18.053], [4.347, 10.114, 23.362], [3.972, 9.984, 18.115], [1.562, 5.625, 15.163], [1.148, 10.357, 15.084], [1.1, 4.941, 16.919], [1.764, 1.365, 22.255], [9.601, 6.615, 23.359], [9.713, 10.406, 17.895], [5.645, 4.864, 23.732], [9.647, 3.87, 12.483], [4.348, 6.613, 23.362], [5.6, 3.114, 21.777], [3.028, 10.247, 16.136], [4.901, 6.877, 17.87], [6.795, 8.716, 20.023], [3.203, 8.364, 23.783], [4.37, 8.248, 19.959], [0.396, 1.366, 23.727], [8.095, 7.965, 17.62], [4.421, 1.97, 19.366], [7.542, 1.938, 16.068], [6.149, 3.057, 19.571], [2.875, 10.115, 21.972], [8.124, 10.116, 21.975], [5.644, 8.364, 23.736], [7.647, 5.689, 16.731], [4.095, 4.395, 14.685], [10.077, 5.682, 13.876], [1.716, 10.466, 12.992], [10.3, 5.918, 10.316], [0.94, 3.188, 18.061], [1.23, 4.678, 20.114], [6.835, 1.186, 20.074], [5.67, 6.748, 14.508], [6.088, 7.876, 16.344], [7.607, 3.33, 11.518], [8.498, 9.969, 15.51], [3.422, 6.659, 14.594], [4.09, 3.882, 12.477], [6.807, 4.963, 20.118], [2.947, 10.462, 11.525], [9.875, 5.814, 18.115], [1.028, 5.891, 12.208], [7.977, 5.683, 13.973], [1.813, 8.158, 20.04], [8.199, 3.65, 16.915]]}, "structure_after_r2SCAN": {"cell_angstrom": [10.5, 10.5, 29.0], "elements": "O O O Si O Si Si Si Si O O O Si O O Si O O Si O Si O O Si O Si O Si O Si O O O O O Si O O Si O Si O O O O O O Si O O O O O O O Si O Si Si Si Si O Si O O O O O Si O O O O Hf O Hf Hf O O O O O O O O O Hf Hf O O O Hf O Hf O O O O Hf O Hf O O O Hf O Hf Hf O O O O Hf Hf Hf O Hf Hf O Hf O O O Hf Hf Hf O O O Hf O Hf O O O O O O O O Hf O O O O O Dy Zr Dy O O O O Dy Dy O Dy Dy O O O O O O Zr", "tags": "101001111001011111000011000010001111110101010010000100011110101101010100221221221222211121211122222122112111212212211112111122121221112121111222111111111111111111111", "positions_angstrom": [[3.201, 3.788, 10.434], [8.64, 5.703, 7.492], [2.006, 9.749, 9.063], [5.654, 4.928, 6.683], [6.681, 10.021, 8.792], [6.1, 1.038, 9.075], [0.026, 2.906, 11.665], [2.105, 7.077, 11.959], [1.991, 3.399, 9.492], [6.353, 4.644, 8.129], [8.553, 8.902, 7.374], [9.324, 1.762, 11.315], [1.719, 0.686, 8.473], [8.1, 9.737, 11.794], [6.725, 7.483, 12.21], [9.297, 0.115, 11.083], [4.709, 0.755, 9.844], [0.122, 10.065, 11.762], [2.967, 1.622, 5.904], [2.766, 3.223, 5.593], [8.082, 9.222, 8.872], [2.188, 3.916, 7.962], [8.038, 7.922, 9.868], [8.765, 7.136, 16.866], [8.873, 7.211, 5.345], [7.969, 4.474, 8.339], [9.904, 9.843, 5.333], [2.728, 4.519, 6.547], [9.297, 7.243, 12.004], [0.227, 0.651, 5.874], [0.451, 7.987, 6.715], [4.494, 1.259, 5.411], [5.987, 4.957, 12.301], [9.187, 10.249, 9.519], [8.35, 4.602, 9.898], [2.778, 8.369, 9.299], [1.572, 1.809, 9.588], [3.54, 0.515, 13.925], [8.563, 2.838, 5.951], [1.197, 2.185, 12.496], [8.208, 5.837, 5.922], [6.948, 2.016, 10.01], [2.876, 1.287, 7.498], [3.472, 2.021, 16.168], [8.455, 3.114, 7.565], [5.592, 3.574, 5.817], [2.026, 8.272, 13.088], [9.53, 8.482, 6.161], [0.432, 0.506, 7.49], [6.58, 5.996, 5.874], [1.726, 0.815, 5.212], [1.901, 7.575, 10.43], [4.114, 5.325, 6.808], [0.811, 6.047, 8.501], [7.326, 1.817, 5.536], [6.517, 6.218, 13.231], [5.317, 10.108, 12.205], [5.094, 0.711, 13.401], [4.359, 10.08, 10.866], [1.43, 6.865, 7.249], [7.131, 0.787, 15.838], [1.761, 5.754, 6.098], [8.033, 8.111, 11.533], [0.561, 3.813, 10.346], [8.563, 4.352, 5.266], [3.488, 6.314, 12.352], [5.712, 1.647, 7.65], [4.218, 8.671, 10.026], [5.797, 2.002, 6.079], [5.426, 2.22, 12.92], [2.737, 7.598, 7.879], [9.898, 2.016, 5.57], [7.919, 3.63, 21.736], [9.393, 10.63, 23.12], [1.515, 9.642, 17.079], [9.395, 3.63, 23.12], [1.556, 8.879, 22.017], [9.408, 8.552, 19.543], [0.189, 5.378, 23.488], [2.669, 7.129, 21.733], [5.915, 4.051, 17.395], [5.39, 7.131, 21.539], [8.248, 1.881, 23.549], [2.997, 5.38, 23.547], [7.917, 7.133, 21.737], [2.936, 4.616, 17.219], [2.696, 3.716, 19.085], [2.926, 8.595, 18.146], [0.188, 8.88, 23.491], [8.436, 3.576, 18.503], [5.389, 10.63, 21.539], [5.185, 10.598, 19.354], [9.735, 4.651, 15.82], [10.258, 3.467, 19.468], [0.142, 3.629, 21.532], [5.437, 1.879, 23.496], [2.671, 3.63, 21.732], [8.248, 8.882, 23.549], [4.143, 3.628, 23.123], [6.657, 10.697, 17.343], [6.806, 1.881, 22.024], [2.996, 1.88, 23.546], [3.773, 8.777, 15.741], [1.374, 2.283, 19.891], [6.808, 5.381, 22.023], [5.925, 10.754, 14.8], [5.153, 6.809, 19.512], [8.305, 9.9, 18.767], [0.14, 10.628, 21.534], [4.057, 5.168, 19.616], [0.14, 7.13, 21.534], [8.249, 5.382, 23.548], [0.349, 7.248, 19.452], [6.804, 8.881, 22.026], [1.558, 5.378, 22.017], [9.765, 7.765, 15.725], [10.198, 9.852, 16.068], [4.309, 3.722, 16.161], [1.704, 6.972, 17.83], [4.14, 10.629, 23.124], [3.906, 10.405, 17.825], [1.448, 5.914, 14.988], [1.059, 10.69, 14.854], [0.954, 5.388, 16.762], [1.557, 1.88, 22.016], [9.393, 7.13, 23.12], [9.63, 10.86, 17.685], [5.438, 5.379, 23.493], [9.554, 3.971, 12.424], [4.141, 7.128, 23.123], [5.392, 3.629, 21.538], [2.924, 10.645, 15.894], [4.766, 7.351, 17.647], [6.648, 9.208, 19.796], [2.995, 8.88, 23.545], [4.215, 8.74, 19.744], [0.188, 1.881, 23.488], [7.976, 8.48, 17.358], [4.252, 2.464, 19.106], [7.3, 2.4, 15.769], [5.978, 3.568, 19.348], [2.668, 10.63, 21.733], [7.917, 10.631, 21.736], [5.436, 8.88, 23.498], [7.49, 6.197, 16.556], [3.98, 4.648, 14.532], [9.97, 5.841, 13.723], [1.651, 10.648, 12.808], [10.188, 5.962, 10.24], [0.814, 3.623, 17.871], [1.054, 5.176, 19.881], [6.665, 1.707, 19.86], [5.584, 6.935, 14.408], [5.948, 8.281, 16.086], [7.452, 3.34, 11.563], [8.434, 10.492, 15.305], [3.321, 6.934, 14.466], [4.004, 4.083, 12.363], [6.665, 5.468, 19.891], [2.914, 10.47, 11.4], [9.731, 6.318, 17.916], [0.978, 5.921, 12.088], [7.819, 5.619, 13.946], [1.647, 8.667, 19.816], [7.985, 4.135, 16.598]]}, "notes_on_the_results": {"known_limit": "Where our DFT code holds a lanthanide's 4f shell in the core, it uses pslibrary's PAW files with an added f projector. That projector was set by agreement with VASP, so a repeat in VASP isn't wholly independent. "}, "run_times": ["melt and quench of 2 cells with the learned potential PET-MAD, 64 runs (165 atoms): 3,005 to 5,240 s each on 4 vCPUs (AMD EPYC).", "r²SCAN relaxation in our DFT code, 128 runs (165 atoms): 149 to 958 s each on 16 vCPUs (AMD EPYC, Intel Xeon).", "HSE06 single point in our DFT code, 4 runs (165 atoms): 611 to 1,019 s each on 16 vCPUs (AMD EPYC, Intel Xeon)."]}